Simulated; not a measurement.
{"material": "amorphous Ho₂O₃ on monolayer MoS₂", "family": "amorphous insulators on monolayer channels", "design": {"channel": "MoS2", "host": "Ho", "guest": null, "share": 0.3, "nitrogen": 0}, "what": "one periodic stack of amorphous Ho₂O₃ and monolayer MoS₂, with two interfaces", "formula": "Ho42Mo12H8O67S24", "method": "A stack is periodic, with one perfect trigonal prismatic sheet of 12 formula units between the two faces of a film of the insulator. The film was melted and quenched alone by the learned potential PET-MAD, with every mass set to 25 u, and four hydrogens on each face, which extra anions balance (two H₂O in an oxide). Restraints kept it within 21 Å, the anions apart, and each hydrogen on an anion near its face. That potential, with D3's dispersion, laid the sheet on the film and set the stack's height. Then r²SCAN+rVV10 relaxed its atoms for up to about eight steps at Γ, and r²SCAN at one other k-point lined up the sheet and the film's middle by the potentials at their atoms. The insulator's edges are medians over 6 cells of the glass alone, which PET-MAD quenched and r²SCAN relaxed. They are from PBE0 with 1/ε∞ of exact exchange, in one snapshot of PET-MAD's zero-point and 300 K vibrations. The sheet is cut from the 2H crystal, as r²SCAN+rVV10 relaxes that. Its edges are the free sheet's in HSE06, each moved as spin–orbit coupling moves r²SCAN's. The code is our DFT code, but for the crystal, the spin–orbit shifts and the glass's ε∞, which are VASP's.", "check_against_measurements": {"summary": "This method failed its check, against 20 barriers for holes by photoemission on MoS₂ and WS₂ of one or more layers. A change of insulator was 1.31 eV off (root mean square), where 0.5 was allowed and predicting no change gives 1.28. The values were 1.0 eV off, and the worst, one each of TiO₂ and ZnO, 2.5 eV. Three changes of channel on silica were 0.95 eV off, against 0.57. Six conduction edges by internal photoemission were from 0.4 eV too low to 1.4 eV too high. These figures are from before hydrogen was tethered to the anions in the melt. The channel's gap, which the barrier for electrons subtracts, is unchecked, as are the density, the permittivity and the bonds.", "properties": {}}, "known_limit": "Where our DFT code holds a lanthanide's 4f shell in the core, it uses pslibrary's PAW files with an added f projector. That projector was set by agreement with VASP, so a repeat in VASP isn't wholly independent.", "caveats": ["The barriers rest on the dipoles of the film's faces, which the potential and the assumed amount of hydrogen set, and the standard errors leave that out. The potential feels no long-range field, and nothing keeps a film unpolarised. So a stack's barriers are for the film's middle, between faces whose own can differ by 2 eV. An insulator that is grown on a sheet may meet it quite differently, and its screening of the sheet's gap isn't included.", "A stack has a gap if r²SCAN gives it over 0.3 eV at its one k-point. The others are averaged in, and the mean is unsound if they are the majority.", "The learned potential treated Ho as Y. DFT has Ho with its 4f shell in the core, so the edges leave out any 4f levels.", "By our own rule, a cell is partly crystallised if its cations' strongest Bragg peak is over half a perfect crystal's. Glassy ones have 0.15 to 0.4 of it, and some lie between.", "The hybrid's gaps of these glasses can miss those of real films by about 2 eV either way. Silica's is 9.9 eV against a measured 8.9 (Afanas'ev and Stesmans, 2000).", "The quick quench leaves defects in some films, such as molecules of water, or silicon with under four anions."], "this_stack": {"electron_barrier_ev": 2.485, "hole_barrier_ev": 0.671, "r2scan_gap_at_one_k_point_ev": 1.527}, "mean_of_all_stacks": {"electron_barrier_ev": 3.129, "hole_barrier_ev": 0.026, "percent_with_a_gap": 100.0}, "partly_crystallised": false, "strongest_bragg_peak_of_the_cations": 0.34, "closest_pair_across_without_hydrogen": {"atoms": "S–O", "angstrom": 2.99}, "hydrogens_on_no_anion": 0, "oxygens_with_two_or_more_hydrogens": 0, "quench_ps": 14.4, "structure_from_learned_potential": {"lattice_angstrom": [[11.0, 0.0, 0.0], [-5.5, 9.526, 0.0], [0.0, 0.0, 24.44]], "sites_fractional": [["Mo", 0.1567, 0.6825, 0.0566], ["S", 0.8252, 0.3493, 0.9931], ["S", 0.8234, 0.3497, 0.121], ["Mo", 0.3252, 0.0185, 0.0561], ["S", 0.9909, 0.6828, 0.9931], ["S", 0.9898, 0.681, 0.1189], ["Mo", 0.1589, 0.1838, 0.0573], ["S", 0.8242, 0.8502, 0.9939], ["S", 0.8258, 0.8508, 0.121], ["Mo", 0.324, 0.5165, 0.0577], ["S", 0.9926, 0.1839, 0.9934], ["S", 0.9918, 0.1823, 0.1211], ["Mo", 0.4922, 0.8521, 0.0556], ["S", 0.1552, 0.5148, 0.995], ["S", 0.158, 0.5175, 0.1217], ["Mo", 0.4914, 0.3497, 0.0573], ["S", 0.1596, 0.0196, 0.9936], ["S", 0.1597, 0.0179, 0.1204], ["Mo", 0.6587, 0.6835, 0.0573], ["S", 0.3254, 0.3513, 0.994], ["S", 0.325, 0.3505, 0.1213], ["Mo", 0.8256, 0.0173, 0.0571], ["S", 0.4916, 0.6826, 0.9935], ["S", 0.4918, 0.687, 0.1195], ["Mo", 0.6591, 0.1839, 0.0568], ["S", 0.3234, 0.8497, 0.9923], ["S", 0.3243, 0.8522, 0.1182], ["Mo", 0.824, 0.5147, 0.0565], ["S", 0.4929, 0.1847, 0.993], ["S", 0.4919, 0.1828, 0.1204], ["Mo", 0.9925, 0.8506, 0.0569], ["S", 0.6578, 0.5163, 0.9934], ["S", 0.6578, 0.5162, 0.1207], ["Mo", 0.9898, 0.3487, 0.058], ["S", 0.6604, 0.0184, 0.9928], ["S", 0.6582, 0.0171, 0.1201], ["O", 0.8673, 0.9351, 0.5849], ["Ho", 0.3351, 0.5647, 0.6032], ["O", 0.7552, 0.0807, 0.3645], ["O", 0.1066, 0.2271, 0.637], ["Ho", 0.2596, 0.3296, 0.7269], ["O", 0.9431, 0.5079, 0.8653], ["Ho", 0.6644, 0.6918, 0.7683], ["O", 0.7464, 0.3533, 0.5081], ["Ho", 0.9703, 0.0044, 0.6721], ["Ho", 0.238, 0.2266, 0.3193], ["Ho", 0.2875, 0.1895, 0.5939], ["O", 0.2211, 0.9589, 0.8068], ["O", 0.7834, 0.5941, 0.2587], ["Ho", 0.5744, 0.4218, 0.5205], ["Ho", 0.1199, 0.0792, 0.8321], ["O", 0.8184, 0.7788, 0.6913], ["Ho", 0.418, 0.9861, 0.4995], ["Ho", 0.966, 0.1712, 0.5571], ["O", 0.8743, 0.3248, 0.2535], ["O", 0.222, 0.4878, 0.6854], ["Ho", 0.9719, 0.2835, 0.3256], ["Ho", 0.0801, 0.4323, 0.836], ["Ho", 0.3362, 0.6878, 0.7366], ["Ho", 0.5548, 0.4224, 0.2601], ["O", 0.1967, 0.6403, 0.8051], ["O", 0.3034, 0.8347, 0.4281], ["O", 0.984, 0.7065, 0.3561], ["O", 0.8207, 0.0872, 0.6876], ["Ho", 0.0152, 0.8834, 0.5342], ["O", 0.292, 0.171, 0.4102], ["O", 0.3797, 0.0124, 0.3379], ["O", 0.0464, 0.1809, 0.3845], ["Ho", 0.5966, 0.9232, 0.6523], ["O", 0.4229, 0.7111, 0.3409], ["Ho", 0.7389, 0.6623, 0.6118], ["Ho", 0.1988, 0.7909, 0.6157], ["O", 0.343, 0.2234, 0.8712], ["O", 0.8617, 0.4397, 0.6896], ["O", 0.1676, 0.7795, 0.7069], ["Ho", 0.6547, 0.2174, 0.5841], ["O", 0.1298, 0.1275, 0.5272], ["O", 0.1156, 0.9898, 0.3145], ["Ho", 0.5078, 0.9269, 0.3737], ["O", 0.1639, 0.3458, 0.2797], ["O", 0.9064, 0.3941, 0.3872], ["O", 0.1802, 0.6048, 0.5721], ["O", 0.3438, 0.8054, 0.2402], ["O", 0.2236, 0.9118, 0.541], ["O", 0.3762, 0.4093, 0.5545], ["O", 0.4598, 0.1897, 0.542], ["Ho", 0.9062, 0.7965, 0.2943], ["O", 0.7562, 0.7573, 0.365], ["Ho", 0.9789, 0.3344, 0.6789], ["O", 0.2791, 0.5233, 0.8921], ["O", 0.8818, 0.2956, 0.5953], ["O", 0.5752, 0.8552, 0.742], ["O", 0.0062, 0.6271, 0.4695], ["O", 0.385, 0.2463, 0.6894], ["O", 0.0235, 0.341, 0.4932], ["O", 0.2901, 0.4985, 0.4268], ["O", 0.0239, 0.8893, 0.8871], ["O", 0.1195, 0.0894, 0.7417], ["O", 0.6059, 0.4729, 0.4329], ["O", 0.9617, 0.6902, 0.6017], ["O", 0.1573, 0.9839, 0.6401], ["O", 0.5709, 0.72, 0.6005], ["Ho", 0.8412, 0.6521, 0.4299], ["O", 0.0681, 0.8244, 0.2309], ["O", 0.6607, 0.2491, 0.7815], ["Ho", 0.9656, 0.4992, 0.5416], ["Ho", 0.88, 0.4969, 0.3067], ["Ho", 0.5088, 0.6083, 0.3906], ["O", 0.3675, 0.2054, 0.252], ["Ho", 0.7515, 0.1055, 0.7702], ["Ho", 0.67, 0.8514, 0.5232], ["Ho", 0.9336, 0.6546, 0.7067], ["O", 0.65, 0.4285, 0.6087], ["O", 0.3772, 0.7696, 0.6501], ["Ho", 0.1881, 0.2836, 0.4553], ["Ho", 0.4059, 0.4472, 0.8543], ["O", 0.6806, 0.5183, 0.7377], ["Ho", 0.148, 0.591, 0.4114], ["O", 0.8285, 0.0545, 0.4855], ["O", 0.8587, 0.0101, 0.8234], ["O", 0.9838, 0.8851, 0.4455], ["O", 0.5954, 0.8183, 0.4395], ["O", 0.6576, 0.3457, 0.3171], ["Ho", 0.1793, 0.9339, 0.3926], ["Ho", 0.0873, 0.7462, 0.8419], ["O", 0.7515, 0.6794, 0.5194], ["Ho", 0.6206, 0.3228, 0.7005], ["Ho", 0.7996, 0.2321, 0.4462], ["Ho", 0.2925, 0.5857, 0.2744], ["Ho", 0.8438, 0.9675, 0.4056], ["Ho", 0.2852, 0.9818, 0.258], ["O", 0.9103, 0.6844, 0.792], ["O", 0.9569, 0.2947, 0.7678], ["Ho", 0.7538, 0.4668, 0.8217], ["O", 0.5633, 0.1184, 0.4337], ["O", 0.4776, 0.5725, 0.2355], ["O", 0.4462, 0.4157, 0.336], ["O", 0.4292, 0.5467, 0.7672], ["Ho", 0.2687, 0.0142, 0.7218], ["Ho", 0.5184, 0.2678, 0.3845], ["O", 0.6317, 0.5669, 0.8459], ["O", 0.5621, 0.108, 0.6633], ["O", 0.1998, 0.3111, 0.8151], ["O", 0.1078, 0.54, 0.3222], ["O", 0.5818, 0.9883, 0.5571], ["H", 0.0418, 0.754, 0.2031], ["H", 0.3895, 0.8215, 0.2052], ["H", 0.541, 0.6501, 0.213], ["H", 0.7812, 0.2629, 0.2402], ["H", 0.3121, 0.6149, 0.9072], ["H", 0.8192, 0.9606, 0.8571], ["H", 0.3877, 0.1755, 0.8859], ["H", 0.9524, 0.8598, 0.9147]]}, "structure_after_r2scan": {"lattice_angstrom": [[11.0, 0.0, 0.0], [-5.5, 9.526, 0.0], [0.0, 0.0, 24.44]], "sites_fractional": [["Mo", 0.1184, 0.7011, 0.0573], ["S", 0.7855, 0.3664, 0.9929], ["S", 0.7851, 0.3688, 0.1213], ["Mo", 0.2853, 0.0353, 0.0575], ["S", 0.9522, 0.7009, 0.9927], ["S", 0.949, 0.6988, 0.1195], ["Mo", 0.119, 0.2015, 0.0584], ["S", 0.7854, 0.8679, 0.9935], ["S", 0.7867, 0.8679, 0.1216], ["Mo", 0.2852, 0.5341, 0.0586], ["S", 0.9527, 0.2015, 0.994], ["S", 0.9516, 0.2016, 0.1221], ["Mo", 0.4523, 0.8689, 0.058], ["S", 0.1194, 0.5342, 0.9941], ["S", 0.1178, 0.5348, 0.1222], ["Mo", 0.4514, 0.3676, 0.0581], ["S", 0.1197, 0.0369, 0.9938], ["S", 0.1184, 0.0339, 0.1219], ["Mo", 0.6194, 0.7012, 0.0578], ["S", 0.285, 0.3676, 0.9946], ["S", 0.2853, 0.3674, 0.1227], ["Mo", 0.7856, 0.0345, 0.0579], ["S", 0.4521, 0.7018, 0.9948], ["S", 0.4533, 0.7023, 0.1217], ["Mo", 0.6192, 0.2012, 0.0576], ["S", 0.2856, 0.8684, 0.9935], ["S", 0.2846, 0.8692, 0.1214], ["Mo", 0.7844, 0.5332, 0.0561], ["S", 0.4528, 0.2017, 0.9941], ["S", 0.4527, 0.2013, 0.1216], ["Mo", 0.9527, 0.8682, 0.057], ["S", 0.6162, 0.5337, 0.9931], ["S", 0.6203, 0.5337, 0.1211], ["Mo", 0.9521, 0.3681, 0.0578], ["S", 0.6189, 0.0343, 0.9938], ["S", 0.6192, 0.0351, 0.122], ["O", 0.8807, 0.9384, 0.5829], ["Ho", 0.3473, 0.575, 0.6024], ["O", 0.767, 0.071, 0.3696], ["O", 0.1184, 0.2316, 0.6332], ["Ho", 0.267, 0.33, 0.7269], ["O", 0.9729, 0.5244, 0.8521], ["Ho", 0.6825, 0.6917, 0.7653], ["O", 0.7447, 0.3423, 0.5071], ["Ho", 0.9818, 0.0093, 0.6686], ["Ho", 0.2449, 0.2007, 0.3194], ["Ho", 0.302, 0.2035, 0.5967], ["O", 0.2602, 0.9851, 0.8025], ["O", 0.7872, 0.5749, 0.2641], ["Ho", 0.5853, 0.4181, 0.5225], ["Ho", 0.1463, 0.0887, 0.8301], ["O", 0.8251, 0.7853, 0.6879], ["Ho", 0.4193, 0.9798, 0.4998], ["Ho", 0.9831, 0.1757, 0.5519], ["O", 0.8801, 0.3071, 0.2596], ["O", 0.2612, 0.497, 0.6818], ["Ho", 0.9827, 0.2681, 0.3303], ["Ho", 0.1097, 0.4463, 0.8297], ["Ho", 0.371, 0.6872, 0.7351], ["Ho", 0.5598, 0.4034, 0.265], ["O", 0.2354, 0.6529, 0.8017], ["O", 0.316, 0.8199, 0.4342], ["O", 0.9896, 0.688, 0.3598], ["O", 0.8371, 0.0937, 0.6835], ["Ho", 0.0339, 0.8892, 0.5365], ["O", 0.3026, 0.1445, 0.4079], ["O", 0.3726, 0.9599, 0.3363], ["O", 0.0575, 0.1556, 0.3822], ["Ho", 0.6135, 0.9264, 0.6536], ["O", 0.4535, 0.7027, 0.3393], ["Ho", 0.7389, 0.6652, 0.6107], ["Ho", 0.2007, 0.7856, 0.6207], ["O", 0.3629, 0.2324, 0.873], ["O", 0.8812, 0.4457, 0.6832], ["O", 0.1593, 0.7847, 0.7131], ["Ho", 0.6568, 0.2008, 0.5807], ["O", 0.1504, 0.1305, 0.5267], ["O", 0.1267, 0.9661, 0.3142], ["Ho", 0.5142, 0.9062, 0.3788], ["O", 0.1696, 0.3238, 0.283], ["O", 0.9049, 0.3789, 0.3915], ["O", 0.1414, 0.5653, 0.5939], ["O", 0.3169, 0.7549, 0.2377], ["O", 0.2269, 0.8854, 0.543], ["O", 0.4078, 0.4255, 0.5658], ["O", 0.4627, 0.1876, 0.5438], ["Ho", 0.9133, 0.7766, 0.2988], ["O", 0.7701, 0.7456, 0.3689], ["Ho", 0.0187, 0.3658, 0.6651], ["O", 0.2945, 0.5271, 0.891], ["O", 0.8846, 0.2865, 0.589], ["O", 0.5977, 0.8435, 0.7377], ["O", 0.004, 0.6061, 0.4787], ["O", 0.4009, 0.2529, 0.6883], ["O", 0.044, 0.3285, 0.4818], ["O", 0.3068, 0.4816, 0.4295], ["O", 0.0511, 0.8847, 0.8775], ["O", 0.131, 0.0915, 0.7395], ["O", 0.6167, 0.4659, 0.435], ["O", 0.9652, 0.701, 0.6042], ["O", 0.1695, 0.9888, 0.6366], ["O", 0.581, 0.7315, 0.6012], ["Ho", 0.852, 0.6444, 0.4348], ["O", 0.0678, 0.8017, 0.2312], ["O", 0.7053, 0.2705, 0.7756], ["Ho", 0.9322, 0.5042, 0.5567], ["Ho", 0.8861, 0.4782, 0.3129], ["Ho", 0.522, 0.5969, 0.3939], ["O", 0.3792, 0.1803, 0.2557], ["Ho", 0.8091, 0.1452, 0.7647], ["Ho", 0.6817, 0.8529, 0.5236], ["Ho", 0.9306, 0.6555, 0.7007], ["O", 0.6884, 0.4361, 0.6045], ["O", 0.3856, 0.777, 0.6506], ["Ho", 0.1995, 0.2611, 0.4501], ["Ho", 0.4241, 0.4523, 0.8524], ["O", 0.6953, 0.5198, 0.7311], ["Ho", 0.1301, 0.5388, 0.4261], ["O", 0.8397, 0.0478, 0.4855], ["O", 0.9078, 0.0637, 0.8269], ["O", 0.9984, 0.8747, 0.4481], ["O", 0.6084, 0.8056, 0.441], ["O", 0.6643, 0.33, 0.3212], ["Ho", 0.1883, 0.9045, 0.3922], ["Ho", 0.1158, 0.7613, 0.8181], ["O", 0.7577, 0.6731, 0.5207], ["Ho", 0.6429, 0.3245, 0.696], ["Ho", 0.7994, 0.2166, 0.4484], ["Ho", 0.2984, 0.5624, 0.2832], ["Ho", 0.8542, 0.9547, 0.4075], ["Ho", 0.2864, 0.9519, 0.2594], ["O", 0.9124, 0.6956, 0.786], ["O", 0.0159, 0.3222, 0.7538], ["Ho", 0.7769, 0.4793, 0.8166], ["O", 0.5667, 0.105, 0.4338], ["O", 0.4693, 0.5406, 0.2338], ["O", 0.4504, 0.3964, 0.339], ["O", 0.4459, 0.5443, 0.7676], ["Ho", 0.284, 0.0257, 0.7171], ["Ho", 0.5316, 0.2648, 0.3898], ["O", 0.6486, 0.5678, 0.8433], ["O", 0.573, 0.1075, 0.6618], ["O", 0.2205, 0.3152, 0.8147], ["O", 0.1164, 0.5116, 0.3337], ["O", 0.5864, 0.983, 0.5535], ["H", 0.0419, 0.7232, 0.2074], ["H", 0.3757, 0.7705, 0.2061], ["H", 0.5404, 0.6302, 0.2196], ["H", 0.7824, 0.2458, 0.2513], ["H", 0.3251, 0.6241, 0.8984], ["H", 0.8545, 0.0046, 0.8572], ["H", 0.4116, 0.1813, 0.8791], ["H", 0.956, 0.8292, 0.8906]]}, "definitions": "The barrier for holes is the channel's valence edge less the insulator's, and that for electrons is the insulator's conduction edge less the channel's. By our own rule, the glass's valence edge passes over one filled level for every 20 anions, which in oxides usually puts it 0.2 to 0.7 eV under the highest, and with nitrogen can put it further. Its conduction edge passes over up to as many empty levels that are spread over fewer than ten atoms.", "run_times": ["r²SCAN and HSE06 on the channel in our DFT code, 2 runs (3 to 12 atoms): 8 to 30 s each on 16 vCPUs (AMD EPYC, Intel Xeon).", "melt, quench and vibrations of the glass with PET-MAD, 6 runs (95 atoms): 888 to 1,069 s each on 4 vCPUs (Intel Xeon).", "r²SCAN relaxation of the glass in our DFT code, 6 runs (95 atoms): 86 to 418 s each on 16 vCPUs (AMD EPYC).", "levels of the glass in our DFT code, once with HSE06 and twice with dielectric-dependent PBE0, 6 runs (95 atoms): 182 to 625 s each on 16 vCPUs (AMD EPYC, Intel Xeon).", "melt and quench of the film with PET-MAD, 16 runs (117 atoms): 702 to 1,841 s each on 4 vCPUs (AMD EPYC, Intel Xeon).", "relaxation of the sheet on the film with PET-MAD and D3, 16 runs (153 atoms): 161 to 527 s each on 4 vCPUs (AMD EPYC, Intel Xeon).", "r²SCAN+rVV10 relaxation of the stack in our DFT code, 16 runs (153 atoms): 70 to 202 s each on 16 vCPUs (AMD EPYC, Intel Xeon)."]}